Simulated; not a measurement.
{"formula": "Ba7Au2N2", "space_group": "C2/m", "property": "orbital make-up of the electronic states", "method": {"name": "r²SCAN, with Löwdin's projections of the states", "program": "our DFT code", "known_error": "In our tests on 61 crystals, our DFT code and VASP agreed within 0.05 eV on a centre and 1 point on a share nine times in ten, but another choice of orbitals often changes a share by 10 to 60% of itself, and typically moves a centre by 0.1 eV, or by 0.3 for an early metal's d and 0.7 for a metal's p."}, "notes": ["Our DFT code projects the states on free atoms' orbitals, made orthogonal by Löwdin's method, and our own script averages over energy, so counts and shares are approximate.", "The values leave out spin–orbit coupling."], "caution": "Some of these results are doubtful; see the notes after them.", "values": {"filled_shells": null, "shares_at_the_fermi_level_percent": null}, "structure": {"cell": {"a": 9.313, "b": 13.637, "c": 7.719, "beta": 99.95}, "sites": [["Ba", "2a", 0, 0, 0], ["Ba", "4i", 0.4142, 0, 0.2012], ["Ba", "8j", 0.2257, 0.1571, 0.7206], ["Au", "4h", 0, 0.3234, 0.5], ["N", "4i", 0.265, 0, 0.8938]], "relaxed_in": "r²SCAN", "starting_structure": "a calculated one from the Alexandria database"}, "ground_state": {"method": "r²SCAN", "program": "our DFT code", "energy_above_hull_meV_per_atom": 95, "magnetic_order": "ferromagnetic", "kind_of_order_is_decided_in_this_method": false}, "notes_on_the_results": {"notes": ["A run for this analysis departs from the ground state's: a moment differs by 0.38 μB. So one of the two isn't converged, or they are in different states. For that reason its figures, which follow, don't count as the crystal's values. Filled states per atom, of the shells that this analysis covers, with their centre, and in brackets their mean energies around the 10% and the 90% mark: Ba 5p, 6.0 electrons at −14.15 eV (−14.85 to −13.37); Au 5d, 9.9 electrons at −4.67 eV (−4.73 to −4.59); N 2p, 4.7 electrons at −1.90 eV (−2.50 to −1.55). Energies are from the Fermi level, and states are counted down to −12 eV, or −17 for Ba 5p. A shell may have gaps between its marks, and a little weight in a distant band can pull either one far out.", "A run for this analysis departs from the ground state's: a moment differs by 0.38 μB. So one of the two isn't converged, or they are in different states. For that reason its figures, which follow, don't count as the crystal's values. States at the Fermi level, per eV and per atom of each element: Ba 5d 0.646, Au 5d 0.021 and N 2p 0.157. So the states there are 63% Ba 5d, 1% Au 5d, 4% N 2p and 32% in other orbitals. The d shell of Ba is wide enough to take in part of its neighbours' states, so its share can be too high. All the states, of both spins, per eV and atom: 0.654 at the Fermi level. Below it they average 0.773 over 0.3 eV and 0.364 over 1.5 eV, and above it 0.942 and 0.944. Within 1.5 eV of the Fermi level, and averaged over about 0.1 eV, that density is highest (1.36) at the upper end of that range. It is lowest (0.028) at −1.35 eV.", "The remaining notes are on the crystal's structure and ground state.", "The magnetic order is undecided, since no order with opposed spins was tried. DFT often gives a metal weak moments that the real one lacks, so this one's may not be real."]}, "run_times": {"this_property": ["Our DFT code, r²SCAN single point with density of states, 4 runs (11 atoms, 9×9×9 k-mesh for the density of states, spin-polarised): from 1.7 min (5×5×5 k-mesh) to 5.9 min (7×7×7 k-mesh) on 16 vCPUs, summing to 17 min.", "Of these, the runs added for the analysis of the shells (methods run: r²SCAN) used 2.8 vCPU-hours.", "Of these, the runs added for the analysis of the Fermi level (methods run: r²SCAN) used 1.7 vCPU-hours.", "A calculation may also rest on runs that weren't added for it."]}}